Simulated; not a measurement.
{"series": "recombinative desorption, as the site changes (reaction: CH₃* + H* → CH₄(g); crystal: InP; face: (110); cover of the other sites: none)", "what_changes": "the site", "about": "These values are gathered from the members' own records, and the series may have further members that aren't given here. A pair of members is compared in the methods that have both. The methods disagree on it if two put it in opposite orders, each by more than any stated margin, and it's otherwise too close to tell if one is within that margin. Signs are counted likewise. A percentage is null where the mean size is within the margin. Agreement between methods doesn't show that they're right.", "quantities": [{"quantity": "the barrier from the lowest earlier minimum on the surface to the saddle, in eV", "methods_and_checks": ["Plane-wave PAW DFT on slabs in the DFT code, with no zero-point terms. A learned potential proposed the structures, r²SCAN+rVV10 converged them, and any other method is a single point on those. This sort of step missed our check against measurements. Against 6 measured barriers to the desorption of H₂ from Si, Ge and diamond, and of HCl and HBr from Ge, with zero-point terms added and the lowest of our mechanisms for each, r²SCAN+rVV10 was off by 0.33 eV on average (15% of their mean size), and too high in 4. On the same structures the error was 0.34 eV (15%) in HSE06-D3(BJ), 0.43 eV (19%) in rev-vdW-DF2, 0.49 eV (21%) in RPBE. Of 8 differences over 0.3 eV between those cases, r²SCAN+rVV10 had the right sign in 8, and was off by 0.63 eV (39%) on average. Most of the references rest on desorption peaks with an assumed prefactor, and are uncertain by about 15%. The largest misses, on diamond, are each for one mechanism. RPBE has no dispersion term, so can put a state that dispersion binds, as it does a large adsorbed molecule, far too high. The methods' agreement is therefore also counted without it."], "members": [{"member": "at two bonded surface atoms (In–CH₃ and P–H)", "note": "Its own record lists a doubt.", "r²SCAN+rVV10": 1.76, "HSE06-D3(BJ)": 1.86, "rev-vdW-DF2": 1.71, "RPBE": 1.75, "ωB97M-V": 2.06}, {"member": "at two top atoms that face each other across a trough (In–CH₃ and P–H)", "r²SCAN+rVV10": 1.04, "HSE06-D3(BJ)": 1.14, "rev-vdW-DF2": 1.02, "RPBE": 1.16, "ωB97M-V": 1.41}], "agreement": {"margin": 0.03, "all methods but RPBE": {"on_each_member's_sign": {"agree": 2, "disagree": 0}, "on_each_pair's_order": {"agree": 1, "disagree": 0}}, "all methods": {"on_each_member's_sign": {"agree": 2, "disagree": 0}, "on_each_pair's_order": {"agree": 1, "disagree": 0}}, "HSE06-D3(BJ) against r²SCAN+rVV10": {"on_each_member's_sign": {"agree": 2, "disagree": 0}, "on_each_pair's_order": {"agree": 1, "disagree": 0}, "mean_difference": 0.1, "mean_absolute_difference_as_percent_of_the_mean_size": 7.1, "mean_absolute_difference_in_changes_between_members_as_percent_of_their_mean_size": 0.0}, "rev-vdW-DF2 against r²SCAN+rVV10": {"on_each_member's_sign": {"agree": 2, "disagree": 0}, "on_each_pair's_order": {"agree": 1, "disagree": 0}, "mean_difference": -0.035, "mean_absolute_difference_as_percent_of_the_mean_size": 2.5, "mean_absolute_difference_in_changes_between_members_as_percent_of_their_mean_size": 4.2}, "ωB97M-V against r²SCAN+rVV10": {"on_each_member's_sign": {"agree": 2, "disagree": 0}, "on_each_pair's_order": {"agree": 1, "disagree": 0}, "mean_difference": 0.335, "mean_absolute_difference_as_percent_of_the_mean_size": 23.9, "mean_absolute_difference_in_changes_between_members_as_percent_of_their_mean_size": 9.7}, "RPBE against r²SCAN+rVV10": {"on_each_member's_sign": {"agree": 2, "disagree": 0}, "on_each_pair's_order": {"agree": 1, "disagree": 0}, "mean_difference": 0.055, "mean_absolute_difference_as_percent_of_the_mean_size": 4.6, "mean_absolute_difference_in_changes_between_members_as_percent_of_their_mean_size": 18.1}}}, {"quantity": "the largest rise on the whole way from the reactants to the products, any desorption included, in eV", "methods_and_checks": ["Plane-wave PAW DFT on slabs in the DFT code, with no zero-point terms. A learned potential proposed the structures, r²SCAN+rVV10 converged them, and any other method is a single point on those. This sort of step missed our check against measurements. Against 6 measured barriers to the desorption of H₂ from Si, Ge and diamond, and of HCl and HBr from Ge, with zero-point terms added and the lowest of our mechanisms for each, r²SCAN+rVV10 was off by 0.33 eV on average (15% of their mean size), and too high in 4. On the same structures the error was 0.34 eV (15%) in HSE06-D3(BJ), 0.43 eV (19%) in rev-vdW-DF2, 0.49 eV (21%) in RPBE. Of 8 differences over 0.3 eV between those cases, r²SCAN+rVV10 had the right sign in 8, and was off by 0.63 eV (39%) on average. Most of the references rest on desorption peaks with an assumed prefactor, and are uncertain by about 15%. The largest misses, on diamond, are each for one mechanism. RPBE has no dispersion term, so can put a state that dispersion binds, as it does a large adsorbed molecule, far too high. The methods' agreement is therefore also counted without it."], "members": [{"member": "at two bonded surface atoms (In–CH₃ and P–H)", "note": "Its own record lists a doubt.", "r²SCAN+rVV10": 1.76, "HSE06-D3(BJ)": 1.86, "rev-vdW-DF2": 1.71, "RPBE": 1.75, "ωB97M-V": 2.06}, {"member": "at two top atoms that face each other across a trough (In–CH₃ and P–H)", "r²SCAN+rVV10": 1.04, "HSE06-D3(BJ)": 1.14, "rev-vdW-DF2": 1.02, "RPBE": 1.16, "ωB97M-V": 1.41}], "agreement": {"margin": 0.03, "all methods but RPBE": {"on_each_member's_sign": {"agree": 2, "disagree": 0}, "on_each_pair's_order": {"agree": 1, "disagree": 0}}, "all methods": {"on_each_member's_sign": {"agree": 2, "disagree": 0}, "on_each_pair's_order": {"agree": 1, "disagree": 0}}, "HSE06-D3(BJ) against r²SCAN+rVV10": {"on_each_member's_sign": {"agree": 2, "disagree": 0}, "on_each_pair's_order": {"agree": 1, "disagree": 0}, "mean_difference": 0.1, "mean_absolute_difference_as_percent_of_the_mean_size": 7.1, "mean_absolute_difference_in_changes_between_members_as_percent_of_their_mean_size": 0.0}, "rev-vdW-DF2 against r²SCAN+rVV10": {"on_each_member's_sign": {"agree": 2, "disagree": 0}, "on_each_pair's_order": {"agree": 1, "disagree": 0}, "mean_difference": -0.035, "mean_absolute_difference_as_percent_of_the_mean_size": 2.5, "mean_absolute_difference_in_changes_between_members_as_percent_of_their_mean_size": 4.2}, "ωB97M-V against r²SCAN+rVV10": {"on_each_member's_sign": {"agree": 2, "disagree": 0}, "on_each_pair's_order": {"agree": 1, "disagree": 0}, "mean_difference": 0.335, "mean_absolute_difference_as_percent_of_the_mean_size": 23.9, "mean_absolute_difference_in_changes_between_members_as_percent_of_their_mean_size": 9.7}, "RPBE against r²SCAN+rVV10": {"on_each_member's_sign": {"agree": 2, "disagree": 0}, "on_each_pair's_order": {"agree": 1, "disagree": 0}, "mean_difference": 0.055, "mean_absolute_difference_as_percent_of_the_mean_size": 4.6, "mean_absolute_difference_in_changes_between_members_as_percent_of_their_mean_size": 18.1}}}, {"quantity": "the reaction energy, in eV", "methods_and_checks": ["Plane-wave PAW DFT on slabs in the DFT code, with no zero-point terms. A learned potential proposed the structures, r²SCAN+rVV10 converged them, and any other method is a single point on those. This sort of step missed our check against measurements. Against 6 measured barriers to the desorption of H₂ from Si, Ge and diamond, and of HCl and HBr from Ge, with zero-point terms added and the lowest of our mechanisms for each, r²SCAN+rVV10 was off by 0.33 eV on average (15% of their mean size), and too high in 4. On the same structures the error was 0.34 eV (15%) in HSE06-D3(BJ), 0.43 eV (19%) in rev-vdW-DF2, 0.49 eV (21%) in RPBE. Of 8 differences over 0.3 eV between those cases, r²SCAN+rVV10 had the right sign in 8, and was off by 0.63 eV (39%) on average. Most of the references rest on desorption peaks with an assumed prefactor, and are uncertain by about 15%. The largest misses, on diamond, are each for one mechanism. RPBE has no dispersion term, so can put a state that dispersion binds, as it does a large adsorbed molecule, far too high. The methods' agreement is therefore also counted without it."], "members": [{"member": "at two bonded surface atoms (In–CH₃ and P–H)", "note": "Its own record lists a doubt.", "r²SCAN+rVV10": -0.09, "HSE06-D3(BJ)": -0.02, "rev-vdW-DF2": -0.16, "RPBE": -0.51, "ωB97M-V": -0.01}, {"member": "at two top atoms that face each other across a trough (In–CH₃ and P–H)", "r²SCAN+rVV10": -0.47, "HSE06-D3(BJ)": -0.43, "rev-vdW-DF2": -0.51, "RPBE": -0.88, "ωB97M-V": -0.44}], "agreement": {"margin": 0.03, "all methods but RPBE": {"on_each_member's_sign": {"agree": 1, "disagree": 0, "too_close_to_tell": 1}, "on_each_pair's_order": {"agree": 1, "disagree": 0}}, "all methods": {"on_each_member's_sign": {"agree": 1, "disagree": 0, "too_close_to_tell": 1}, "on_each_pair's_order": {"agree": 1, "disagree": 0}}, "HSE06-D3(BJ) against r²SCAN+rVV10": {"on_each_member's_sign": {"agree": 1, "disagree": 0, "too_close_to_tell": 1}, "on_each_pair's_order": {"agree": 1, "disagree": 0}, "mean_difference": 0.055, "mean_absolute_difference_as_percent_of_the_mean_size": 19.6, "mean_absolute_difference_in_changes_between_members_as_percent_of_their_mean_size": 7.9}, "rev-vdW-DF2 against r²SCAN+rVV10": {"on_each_member's_sign": {"agree": 2, "disagree": 0}, "on_each_pair's_order": {"agree": 1, "disagree": 0}, "mean_difference": -0.055, "mean_absolute_difference_as_percent_of_the_mean_size": 19.6, "mean_absolute_difference_in_changes_between_members_as_percent_of_their_mean_size": 7.9}, "ωB97M-V against r²SCAN+rVV10": {"on_each_member's_sign": {"agree": 1, "disagree": 0, "too_close_to_tell": 1}, "on_each_pair's_order": {"agree": 1, "disagree": 0}, "mean_difference": 0.055, "mean_absolute_difference_as_percent_of_the_mean_size": 19.6, "mean_absolute_difference_in_changes_between_members_as_percent_of_their_mean_size": 13.2}, "RPBE against r²SCAN+rVV10": {"on_each_member's_sign": {"agree": 2, "disagree": 0}, "on_each_pair's_order": {"agree": 1, "disagree": 0}, "mean_difference": -0.415, "mean_absolute_difference_as_percent_of_the_mean_size": 148.2, "mean_absolute_difference_in_changes_between_members_as_percent_of_their_mean_size": 2.6}}}]}